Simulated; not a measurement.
{"formula": "BiFeO3", "space_group": "R3c", "property": "the elastic constants, and the bulk, shear and Young's moduli", "method": {"name": "small strains, starting from the crystal as relaxed in r²SCAN+rVV10", "program": "our DFT code", "run_in": "r²SCAN+rVV10", "as_run": ["Our DFT code strained the relaxed crystal, in r²SCAN+rVV10."], "by_quantity": ["bulk modulus: r²SCAN+rVV10, Hill's mean"], "in_general": "The cell is strained slightly along each independent direction, its atoms are relaxed, and the elastic constants are read from the stresses, in the ground state's own method and magnetic order. The moduli are Hill's means for a dense polycrystal at 0 K. They say how a perfect crystal gives at first, and nothing of when it yields or breaks. Our DFT code, VASP or ABINIT gives the forces and stresses, and our own scripts fit the constants to them. Outside our DFT code they also relax the atoms, and they correct VASP's stress for its cutoff."}, "notes": ["Our DFT code strained the relaxed crystal, in r²SCAN+rVV10."], "caution": "Some of these results are doubtful; see the notes after them.", "values": {"bulk_modulus_in_GPa": 122, "shear_modulus_in_GPa": 43, "Young's_modulus_in_GPa": 116}, "structure": {"cell": {"a": 5.559, "c": 13.735}, "sites": [["Bi", "6a", 0, 0, 0], ["Fe", "6a", 0, 0, 0.2241], ["O", "18b", 0.1073, 0.3514, 0.288]], "relaxed_in": "r²SCAN+rVV10", "starting_structure": "a measured one from the Crystallography Open Database"}, "notes_on_the_results": {"notes": ["Elastic constants in GPa (atoms relaxed under strains of about 1%, x along a and y in the plane of a and b): C₁₁ = 238, C₁₂ = 134, C₁₃ = 59.1, C₃₃ = 164, C₄₄ = 40.0, C₁₄ = 26.1.", "A polycrystal, by Hill's mean: bulk modulus 122 GPa, shear modulus 43.3 GPa, Young's modulus 116 GPa, Poisson's ratio 0.34. The crystal is so anisotropic that the mean is only a rough guide, since Reuss's and Voigt's bounds put the shear modulus between 34.3 and 52.3 GPa."]}, "run_times": {"this_calculation": ["Our DFT code, r²SCAN+rVV10 relaxation in a fixed cell for the elastic constants, 5 runs (10 atoms, 196 k-points, spin-polarised): from 8 s (1 step) to 1.7 min (5 steps) on 16 vCPUs (Intel Xeon), summing to 4.3 min."]}}